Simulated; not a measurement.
{"formula": "Nb6WMo", "space_group": "Amm2", "property": "electric field gradients and quadrupole couplings", "method": {"name": "r²SCAN", "program": "dft", "known_error": "In our tests on 74 crystals, 83 quadrupole couplings of various elements lay typically 10% from the measured ones, and within 25% four times in five, though small ones can be far off."}, "notes": ["The gradients are for atoms at rest. Vzz is the tensor's principal value of largest size. A coupling is the size of eQVzz/h, for the isotope's tabulated quadrupole moment Q (Stone, IAEA, INDC(NDS)-0833, 2021). A site's number counts its element's sites in the structure's order.", "Spin–orbit coupling is left out, which can move the gradients at and beside W. In our tests it moved some heavy elements' by next to nothing, and Bi's in Bi₂Se₃ by over half.", "We haven't compared a gradient at W with measurement, so the known error doesn't cover it."], "caution": "Some of these results are doubtful; see the notes after them.", "structure": {"cell": {"a": 4.673, "b": 6.535, "c": 9.088}, "sites": [["Nb", "2a", 0, 0, 0], ["Nb", "2b", 0.5, 0, 0.2479], ["Nb", "4d", 0, 0.2451, 0.7481], ["Nb", "4e", 0.5, 0.2462, 0.498], ["W", "2a", 0, 0, 0.4968], ["Mo", "2b", 0.5, 0, 0.7475]], "relaxed_in": "r²SCAN", "starting_structure": "a calculated one from the Alexandria database"}, "values": {"sites": {"Nb1": {"Vzz_1e21_V_per_m2": 0.5, "asymmetry": 0.56, "Vzz_axis": "along c", "isotope": "93Nb", "quadrupole_coupling_size_MHz": 3.87, "highest_NQR_line_MHz": 0.628}, "Nb2": {"Vzz_1e21_V_per_m2": 0.65, "asymmetry": 0.83, "Vzz_axis": "along b", "isotope": "93Nb", "quadrupole_coupling_size_MHz": 5.06, "highest_NQR_line_MHz": 0.794}, "Nb3": {"Vzz_1e21_V_per_m2": 3.08, "asymmetry": 0.94, "Vzz_axis": "towards a neighbouring Nb", "isotope": "93Nb", "quadrupole_coupling_size_MHz": 23.8, "highest_NQR_line_MHz": 3.67}, "Nb4": {"Vzz_1e21_V_per_m2": 2.62, "asymmetry": 0.19, "Vzz_axis": "towards a neighbouring Nb", "isotope": "93Nb", "quadrupole_coupling_size_MHz": 20.3, "highest_NQR_line_MHz": 3.37}, "W": {"Vzz_1e21_V_per_m2": 3.28, "asymmetry": 0.14}, "Mo": {"Vzz_1e21_V_per_m2": 1.2, "asymmetry": 0.46, "isotope": "95Mo", "quadrupole_coupling_size_MHz": 0.636, "highest_NQR_line_MHz": 0.184}}}, "ground_state": {"method": "r²SCAN", "program": "dft", "energy_above_hull_meV_per_atom": 19, "magnetic_order": "none"}, "notes_on_the_results": {"notes": ["At Nb1, a coarser mesh of k-points changes the gradient by 13%.", "At Nb2, a coarser mesh of k-points changes the gradient by 17%.", "By Löwdin's projections, Nb2's d orbitals hold 4.35 electrons, and dxy + dx²−y² − (dxz + dyz)/2 − dz² is −0.02, with z along the axis of Vzz; Nb3's d orbitals hold 4.33 electrons, and dxy + dx²−y² − (dxz + dyz)/2 − dz² is −0.06, with z along the axis of Vzz; Nb4's d orbitals hold 4.33 electrons, and dxy + dx²−y² − (dxz + dyz)/2 − dz² is −0.07, with z along the axis of Vzz. These counts move charge from anions to cations, so they compare only between sites with like neighbours, and to about 0.03 electron. A positive imbalance makes Vzz more positive, but uneven p orbitals, which aren't counted, often outweigh it.", "At W and Mo, a coarser mesh of k-points may change the gradient by up to a quarter, or by 0.04 × 10²¹ V/m² where it is small.", "Where the asymmetry is near 1, Vzz's sign and axis say little."]}, "run_times": {"this_property": ["r²SCAN single point with electric field gradients, 2 runs (8 atoms): 14 s (1,408 k-points) and 29 s (2,808 k-points) on 16 vCPUs (AMD EPYC).", "r²SCAN single point (8 atoms, 672 k-points): 48 s on 4 vCPUs (Intel Xeon).", "Together these used 15 vCPU-minutes."]}}